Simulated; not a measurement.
{"formula": "TlV2Cl8", "space_group": "C2/m", "property": "band gap", "method": {"name": "HSE06, without phonons or spin–orbit coupling", "program": "The DFT code, with its own PAW data", "known_error": "In our tests on 44 magnetic insulators of 3d metals, HSE06 missed the measured gap, mostly an edge of absorption, by 0.7 eV on average, and was usually too wide."}, "notes": ["Spin–orbit coupling, which is left out, may narrow or close this gap.", "In our tests on 202 insulators with thallium, it took 0.15 eV off the gap in the median, and up to 1.0.", "HSE06 can hold up moments and open a false gap in a compound that is really a metal, as many with one d electron or a mixed valence are.", "HSE06 with spin–orbit coupling isn't set up here for magnets.", "The remaining notes are on the crystal's structure and ground state.", "r²SCAN+U+rVV10 can choose the wrong magnetic order, or give one to a crystal that really has none."], "caution": "The crystal's structure or ground state is in some doubt; see the notes after the results.", "values": {"band_gap_eV": 0.35, "gap_type": null, "least_direct_gap_eV": null, "band_gap_with_spin_orbit_eV": null, "sizes_of_the_largest_moments_within_atomic_spheres_μB": {"V": 1.69}}, "structure": {"cell": {"a": 12.653, "b": 6.789, "c": 7.893, "beta": 108.55}, "sites": [["Tl", "2a", 0, 0, 0], ["V", "4i", 0.2058, 0, 0.6888], ["Cl", "4i", 0.1735, 0, 0.3988], ["Cl", "4i", 0.3858, 0, 0.8176], ["Cl", "8j", 0.1265, 0.249, 0.7754]], "relaxed_in": "r²SCAN+U+rVV10 (U = 1 eV on V)", "starting_structure": "a calculated one from the Alexandria database"}, "ground_state": {"method": "r²SCAN+U+rVV10", "program": "dft", "energy_above_hull_meV_per_atom": 115, "band_gap_eV": 0.0, "band_gap_with_spin_orbit_eV": 0.0, "magnetic_order": "ferromagnetic", "kind_of_order_is_decided_in_this_method": false}, "notes_on_the_results": {"notes": ["By itself the majority spin has a gap of 0.35 eV, and the minority spin one of 3.14.", "The band edges were sought over the whole zone, but the least direct gap wasn't.", "HSE06's state is the lowest that the DFT code found in a search among other orbitals, spin states and valences, in the ground state's cell and magnetic order.", "It lies 4.0 meV per atom below the state that HSE06 reaches without a search, which has no gap.", "Atoms of V whose moments are alike in size in r²SCAN+U+rVV10, at about 1.34 μB, have from 1.03 to 1.69 μB in it.", "Its electrons have less symmetry than the structure, which wasn't relaxed in that state.", "A distortion would probably widen the gap.", "The search can miss a lower state, and doesn't try orders of the charges or orbitals that need a larger cell.", "The gap is from a k-mesh of 48 points, and changes by under 1% on one of 144.", "The remaining notes are on the crystal's structure and ground state.", "The magnetic order is undecided, since the lowest states are too close to rank with confidence.", "The ground state's Fermi level lies about 0.2 eV below a gap of about 1.4 eV, with 1 hole between them for every 11 atoms.", "The crystal comes out as a metal with its U, which suits insulators: a U favours moments, and an order of charges or orbitals that would open a gap can be missed."]}, "run_times": {"this_property": ["HSE06 single point (11 atoms, 48 k-points, spin-polarised): 28 s on 16 vCPUs (Intel Xeon).", "HSE06 search for a lower state of the electrons (11 atoms, 48 k-points, spin-polarised): 5.3 min on 16 vCPUs (Intel Xeon).", "HSE06 single point with a search for the band edges (11 atoms, 48 k-points, spin-polarised): 58 s on 16 vCPUs (Intel Xeon).", "HSE06 single point with a search for the band edges, on a denser k-mesh (11 atoms, 144 k-points, spin-polarised): 2.4 min on 16 vCPUs (Intel Xeon).", "Together these used 2.4 vCPU-hours."]}}